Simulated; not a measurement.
{"formula": "CaGe7N10", "space_group": "Pc", "property": "Bader charges", "method": {"name": "r²SCAN, with Bader's analysis of the density", "program": "our DFT code", "known_error": "In our tests on over 100 crystals, our DFT code's and VASP's mean charges of an element differed by 0.01 e in the median, and by about 0.3 e at most, in perchlorates, where our DFT code's match a calculation with all the electrons."}, "notes": ["Sites are numbered by element in the order of the structure's list, and are given only where an element's atoms differ by 0.05 e or more.", "A Bader charge is not an oxidation state: in a salt it's usually smaller, and in an alloy it also counts how the atoms share the space.", "Our own script averages the atoms' charges, and gives any maximum of the density on a bond between two like atoms of a non-metal or metalloid to those atoms.", "The remaining notes are on the crystal's structure and ground state.", "The gap in r²SCAN is typically 20 to 30% too narrow, by our tests."], "values": {"mean_charges_e": {"Ca": 1.62, "Ge": 2.15, "N": -1.67}, "charges_of_unlike_sites_e": {"Ge1": 2.15, "Ge2": 2.17, "Ge3": 2.1, "Ge4": 2.19, "Ge5": 2.12, "Ge6": 2.18, "Ge7": 2.16, "N1": -1.7, "N2": -1.68, "N3": -1.65, "N4": -1.69, "N5": -1.69, "N6": -1.68, "N7": -1.63, "N8": -1.66, "N9": -1.65, "N10": -1.65}, "mean_basin_volumes_Å3": {"Ca": 16.0, "Ge": 8.9, "N": 17.0}}, "structure": {"cell": {"a": 7.145, "b": 7.166, "c": 10.172, "beta": 105.13}, "sites": [["Ca", "2a", -0.0035, 0.0147, -0.0012], ["Ge", "2a", 0.0508, 0.3745, 0.8215], ["Ge", "2a", 0.237, 0.3652, 0.141], ["Ge", "2a", 0.3568, 0.0271, 0.8076], ["Ge", "2a", 0.4147, 0.3696, 0.4454], ["Ge", "2a", 0.5533, 0.025, 0.1145], ["Ge", "2a", 0.6032, 0.3764, 0.7502], ["Ge", "2a", 0.7888, 0.3939, 0.0593], ["N", "2a", 0.0149, 0.3718, 0.0003], ["N", "2a", 0.1327, 0.1394, 0.8063], ["N", "2a", 0.1941, 0.4148, 0.3088], ["N", "2a", 0.3264, 0.1256, 0.1525], ["N", "2a", 0.4023, 0.4591, 0.6108], ["N", "2a", 0.4455, 0.1182, 0.4608], ["N", "2a", 0.583, 0.1252, 0.7697], ["N", "2a", 0.6141, 0.4965, 0.9094], ["N", "2a", 0.7607, 0.153, 0.1016], ["N", "2a", 0.8214, 0.4195, 0.6914]], "relaxed_in": "r²SCAN", "starting_structure": "a calculated one from the Alexandria database"}, "ground_state": {"method": "r²SCAN", "program": "our DFT code", "energy_above_hull_meV_per_atom": 75, "magnetic_order": "none"}, "run_times": {"this_property": ["Our DFT code, r²SCAN single point with Bader charges (36 atoms, 90 k-points): 38 s on 16 vCPUs (AMD EPYC)."]}}